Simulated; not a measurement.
{"formula": "CrH", "space_group": "P6_3/mmc", "property": "relaxed structure and ground state", "method": {"name": "RPBE", "program": "dft", "in_general": "The crystal is relaxed with density functional theory in a plane-wave PAW code, using RPBE, a GGA functional, with spin. DFT starts from a learned potential's guess (PET-MAD or PET-OMat) where that lies near the starting structure, and from the starting structure too where the guess goes far. A few collinear magnetic orders are tried wherever a moment survives, and the relaxation keeps the starting symmetry unless such an order lowers it. All this is at 0 K, for perfectly ordered crystals, without zero-point energy, spin–orbit coupling, a Hubbard U or long-range dispersion forces."}, "values": {"volume_Å3_per_atom": 6.85, "density_g_per_cm3": 6.43, "formation_energy_eV_per_atom": 0.071, "band_gap_eV": 0.0, "magnetic_order": "none"}, "structure": {"cell": {"a": 2.69, "c": 4.371}, "sites": [["Cr", "2c", "1/3", "2/3", 0.25], ["H", "2a", 0, 0, 0]], "relaxed_in": "RPBE", "starting_structure": "a calculated one from the Alexandria database", "before_relaxation": {"space_group": "P6_3/mmc", "cell": {"a": 2.67, "c": 4.35}, "sites": [["Cr", "2c", "1/3", "2/3", 0.25], ["H", "2a", 0, 0, 0]]}}, "notes_on_the_results": {"notes": ["Relaxed CrH: space group P6_3/mmc, 4 atoms in the primitive cell, 6.85 Å³ per atom, 6.43 g/cm³", "Neighbours: Cr has 6 H at 1.90 Å and 12 Cr (6 at 2.68 and 6 at 2.69 Å) [distorted CrH₆ trigonal prism]. H has 6 Cr at 1.90 Å.", "Formation energy: 0.071 eV per atom, from antiferromagnetic bcc Cr (space group Im-3m) and H₂ molecules.", "Magnetism: no moments. No lower state came from starting with parallel or opposed spins.", "Band gap (RPBE): none, so it is a metal. The density of states at the Fermi level, averaged over about 0.1 eV, is 0.55 per eV per atom."]}, "run_times": {"this_calculation": ["RPBE single point, 20 runs: from 2 s (4 atoms, 1,352 k-points, light settings) to 8 s (16 atoms, 384 k-points, spin-polarised, light settings) on 4 vCPUs (AMD EPYC), summing to 84 s.", "RPBE single point (16 atoms, 384 k-points, spin-polarised, light settings): 6 s on 16 vCPUs (AMD EPYC).", "RPBE relaxation, 4 runs (4 atoms): from 4 s (1,764 k-points, 6 steps) to 9 s (9,375 k-points, 7 steps) on 4 vCPUs (AMD EPYC), summing to 26 s.", "RPBE single point with band energies (4 atoms, 2,025 k-points, bands at 502 k-points): 3 s on 4 vCPUs (AMD EPYC).", "Together these used 9.1 vCPU-minutes."]}}